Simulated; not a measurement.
{"formula": "Sn3W(PO4)6", "space_group": "R3", "property": "elastic stiffness", "method": {"name": "r²SCAN, from the stresses under strains of about 1% with the atoms relaxed, at 0 K", "program": "dft", "known_error": "In our tests of r²SCAN on semiconductors and insulators without moments, the bulk modulus was typically 6% from the measured one (167 crystals), and the shear modulus 4%, mostly too high (57)."}, "notes": ["The constants are the independent ones, in Voigt's notation, with x along a and y in the plane of a and b.", "The first three moduli are a polycrystal's, as Hill's means of Reuss's and Voigt's bounds, and they give the sound speeds and the Debye temperature. The hydrostatic bulk modulus is a single crystal's, in the limit of zero pressure. The minimum conductivity is Cahill's estimate of what vibrations alone would carry in the same solid fully disordered, at high temperature, and isn't the crystal's.", "An elastically stable crystal can still have unstable vibrations.", "The values leave out spin–orbit coupling.", "The remaining notes are on the crystal's structure and ground state.", "In a wide-gap oxide of Ti, V, Nb, Ta, Mo or W, the gap in r²SCAN is typically 0 to 15% below the measured edge of absorption, by our tests.", "With spin–orbit coupling a gap in r²SCAN is usually too narrow, so it needn't be nearer the real one than the gap without."], "values": {"bulk_modulus_GPa": 58.0, "shear_modulus_GPa": 40.6, "young_modulus_GPa": 98.8, "poisson_ratio": 0.22, "elastically_stable": true, "elastic_constants_GPa": {"C11": 122, "C12": 16.5, "C13": 42.0, "C33": 79.6, "C44": 44.9, "C14": -7.7, "C15": -1.4}, "density_g_per_cm3": 3.93, "hydrostatic_bulk_modulus_GPa": 57.7, "bulk_modulus_bounds_GPa": [57.7, 58.2], "shear_modulus_bounds_GPa": [38.0, 43.3], "universal_anisotropy_index": 0.7, "bulk_over_shear_modulus": 1.43, "young_moduli_along_x_y_z_GPa": [97.8, 97.8, 54.0], "linear_compressibilities_along_x_y_z_per_TPa": [5.04, 5.04, 7.24], "longitudinal_sound_speed_km_per_s": 5.34, "transverse_sound_speed_km_per_s": 3.21, "mean_sound_speed_km_per_s": 3.56, "debye_temperature_K": 441, "minimum_lattice_thermal_conductivity_W_per_m_K": 1.1}, "structure": {"cell": {"a": 8.501, "c": 22.473}, "sites": [["Sn", "3a", 0, 0, 0], ["Sn", "3a", 0, 0, 0.2136], ["Sn", "3a", 0, 0, 0.5054], ["W", "3a", 0, 0, 0.7152], ["P", "9b", 0.0466, 0.3797, 0.2737], ["P", "9b", 0.0533, 0.6702, 0.7756], ["O", "9b", 0.0072, 0.8092, 0.0507], ["O", "9b", 0.026, 0.2052, 0.9491], ["O", "9b", 0.0723, 0.2211, 0.5568], ["O", "9b", 0.0873, 0.2262, 0.2645], ["O", "9b", 0.1528, 0.4825, 0.3319], ["O", "9b", 0.1555, 0.6709, 0.4309], ["O", "9b", 0.1772, 0.7284, 0.1207], ["O", "9b", 0.1879, 0.7442, 0.8269]], "relaxed_in": "r²SCAN", "starting_structure": "a calculated one from the Alexandria database"}, "ground_state": {"method": "r²SCAN", "program": "dft", "energy_above_hull_meV_per_atom": 5, "magnetic_order": "none"}, "run_times": {"this_property": ["r²SCAN relaxation in a fixed cell for the elastic constants, 5 runs (34 atoms, 50 k-points): from 15 s (2 steps) to 84 s (6 steps) on 16 vCPUs (AMD EPYC), summing to 5.1 min."]}}